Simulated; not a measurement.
{"formula": "Ga2S3", "space_group": "I4_1md", "property": "lattice thermal conductivity", "of": {"temperature_K": 300}, "method": {"name": "the phonons' Boltzmann equation with three-phonon, four-phonon and isotope scattering, and wave-like tunnelling between branches, on forces from r²SCAN+rVV10", "program": "The DFT code, phono3py 4.13 and FourPhonon 1.3, with our own scripts for the force constants", "known_error": "In our test of r²SCAN near 300 K on 44 crystals that are bonded in three dimensions, it lay typically 13% above single crystals' measured values and 50% above polycrystals', and one in ten was off by a factor of 2."}, "notes": ["The conductivity is a mean over directions, for the perfect lattice as it is at 0 K, whether or not that survives to this temperature.", "The force constants were fitted to the forces in 128 randomly displaced supercells, with Born charges found by perturbation theory with r²SCAN.", "The strongest bonds set the cubic forces' share, which says little of a loosely held atom.", "The carriers' medians are weighted by the heat that each mode carries, and that of the free path needn't be the product of the other two. These medians follow whichever modes still carry the heat, so more scattering can raise them.", "Branches are counted from the lowest at each wavevector.", "The phonons' mesh has 810 wavevectors, and a listed mode's share of the heat is that of all its equivalent wavevectors together. The modes nearest Γ also stand for the longer waves that the mesh misses, so their shares, and those of the lowest frequencies, depend on the mesh. The four-phonon rates are sampled at random, so the lifetime and share of a mode that is scattered mostly that way can be far off.", "Tunnelling between branches is in the conductivity, and is left out of the shares of the heat and of the medians.", "An element's sites are numbered in the order in which the structure lists them.", "Wavevectors q are in the reciprocal axes of the conventional cell.", "The remaining notes are on the crystal's structure and ground state.", "The gap in r²SCAN+rVV10 is typically 20 to 30% too narrow, by our tests."], "caution": "The crystal's structure or ground state is in some doubt; see the notes after the results.", "values": {"conductivity_W_per_m_K": 5.3, "conductivity_by_axis_W_per_m_K": {"a": 5.7, "b": 5.7, "c": 4.7}, "isotopically_pure_conductivity_W_per_m_K": 5.4, "conductivity_in_100_nm_grains_W_per_m_K": 2.8, "conductivity_by_axis_within_one_100_nm_grain_W_per_m_K": {"a": 3.1, "b": 3.1, "c": 2.2}, "frequency_below_which_heat_is_carried_in_100_nm_grains_cm-1": {"50%": 52, "90%": 174}, "percent_of_heat_by_the_lowest_three_branches_in_100_nm_grains": 68, "lattice_thermal_diffusivity_mm2_per_s": 3.5, "isochoric_heat_capacity_MJ_per_m3_K": 1.54, "heat_carriers": {"median_free_path_nm": 85, "median_speed_km_per_s": 2.4, "median_lifetime_ps": 35, "percent_of_heat_capacity_that_carries_half_the_heat": 0.64}, "frequency_below_which_heat_is_carried_cm-1": {"50%": 36, "90%": 113}, "percent_of_heat_by_frequency_cm-1": {"0 to 20": 14, "20 to 40": 45, "40 to 60": 19, "60 to 80": 8, "80 to 100": 4, "100 to 120": 1, "120 to 140": 1, "140 to 160": 1, "160 to 180": 2, "180 to 200": 2, "over 200": 3}, "percent_of_heat_by_branch": {"1": 23, "2": 35, "3": 24, "4": 2, "5": 3, "6": 2, "7 to 30": 11}, "modes_that_carry_the_most_heat": [{"branch": 3, "at": "q = (1/9, 0, 0)", "equivalent_wavevectors": 4, "frequency_cm-1": 28, "speed_km_per_s": 4.9, "lifetime_ps": 82, "percent_of_heat": 5.4}, {"branch": 2, "at": "q = (1/9, 0, 0)", "equivalent_wavevectors": 4, "frequency_cm-1": 15, "speed_km_per_s": 2.7, "lifetime_ps": 240, "percent_of_heat": 5.2}, {"branch": 3, "at": "q = (1/9, 0, 1/5)", "equivalent_wavevectors": 8, "frequency_cm-1": 36, "speed_km_per_s": 4.1, "lifetime_ps": 51, "percent_of_heat": 4.6}, {"branch": 2, "at": "q = (1/9, 0, 1/5)", "equivalent_wavevectors": 8, "frequency_cm-1": 24, "speed_km_per_s": 2.9, "lifetime_ps": 89, "percent_of_heat": 3.9}, {"branch": 2, "at": "q = (1/9, 1/9, 1/5)", "equivalent_wavevectors": 8, "frequency_cm-1": 30, "speed_km_per_s": 2.9, "lifetime_ps": 82, "percent_of_heat": 3.2}, {"branch": 2, "at": "q = (1/9, 1/9, 0)", "equivalent_wavevectors": 4, "frequency_cm-1": 25, "speed_km_per_s": 3.1, "lifetime_ps": 130, "percent_of_heat": 3.1}, {"branch": 3, "at": "q = (0, 0, 1/5)", "equivalent_wavevectors": 2, "frequency_cm-1": 28, "speed_km_per_s": 4.2, "lifetime_ps": 85, "percent_of_heat": 2.5}, {"branch": 1, "at": "q = (1/9, 0, 1/5)", "equivalent_wavevectors": 8, "frequency_cm-1": 18, "speed_km_per_s": 2.0, "lifetime_ps": 100, "percent_of_heat": 2.2}], "heat_capacity_weighted_anharmonic_linewidth_percent_of_frequency": 1.3, "cubic_forces_at_classical_thermal_displacements_percent_of_harmonic": 18, "four_phonon_percent_of_heat_carrying_phonons_scattering": 21, "tunnelling_percent_of_conductivity": 2}, "structure": {"cell": {"a": 6.737, "c": 10.522}, "sites": [["Ga", "8b", 0, 0.2333, 0], ["S", "4a", 0, 0, 0.6258], ["S", "8b", 0, 0.2493, 0.2165]], "relaxed_in": "r²SCAN+rVV10", "starting_structure": "a calculated one from the Alexandria database"}, "ground_state": {"method": "r²SCAN+rVV10", "program": "dft", "energy_above_hull_meV_per_atom": 31, "magnetic_order": "none"}, "notes_on_the_results": {"notes": ["The conductivity would be 35% higher without four-phonon scattering, and 1% lower in the relaxation-time approximation.", "Our own correction for the longest sound waves, which phono3py's mesh samples poorly, gives 15% of the conductivity.", "The grains' walls are taken to scatter every phonon. The conductivity in grains includes 0.12 W/(m K) of tunnelling, which was calculated again with the walls' scattering added to the modes' widths. The values by axis within one grain include tunnelling.", "By the fitted force constants, the lowest optical mode at Γ is 68 cm⁻¹, moving the atoms mostly perpendicular to c, with 73% of its kinetic energy on Ga and 27% on S (27% on S2); and the lowest mode of the waves that double the cell, at q = (1/2, 0, 1/2), is 33 cm⁻¹, moving the atoms mostly perpendicular to c, with 55% of its kinetic energy on Ga and 45% on S (26% on S2 and 20% on S1). Under 40 cm⁻¹ the fit can be off by tens of cm⁻¹, and can hide a weak instability. A mode can be low because its atoms are heavy, so these shares needn't show which atom is held most loosely.", "A separate calculation of its harmonic spectrum, by frozen waves, found no imaginary mode at its own wavevectors.", "The remaining notes are on the crystal's structure and ground state.", "The crystal lies 31 meV per atom above another structure of this formula, a measured one (COD 8101056) in space group Cc."]}, "run_times": {"this_property": ["Drawing of randomly displaced supercells: 2 s on 4 vCPUs (AMD EPYC).", "r²SCAN+rVV10 single point, 132 runs: from 6 s (30 atoms, 12 k-points) to 21 s (50 atoms, 16 k-points) on 16 vCPUs (AMD EPYC), summing to 22 min.", "r²SCAN DFPT permittivity and Born charges with their ground state (10 atoms, 75 k-points, further k-points of its own for the field's response): 14 s on 16 vCPUs (AMD EPYC).", "phono3py and FourPhonon, phonon Boltzmann transport with three-phonon scattering and randomly sampled four-phonon processes, after a fit of force constants to given forces (10 atoms, 810 three-phonon q-points): 2.5 min on 16 vCPUs (AMD EPYC).", "Together these used 6.6 vCPU-hours."]}}